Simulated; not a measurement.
{"formula": "YIn4I7", "space_group": "C2/m", "property": "electric field gradients and quadrupole couplings", "method": {"name": "r²SCAN+rVV10", "program": "dft", "known_error": "In our tests on 74 crystals, 83 quadrupole couplings of various elements lay typically 10% from the measured ones, and within 25% four times in five, though small ones can be far off."}, "notes": ["The gradients are for atoms at rest. Vzz is the tensor's principal value of largest size. A coupling is the size of eQVzz/h, for the isotope's tabulated quadrupole moment Q (Stone, IAEA, INDC(NDS)-0833, 2021). A site's number counts its element's sites in the structure's order.", "Spin–orbit coupling is left out, which can move the gradients at and beside In and I. In our tests it moved some heavy elements' by next to nothing, and Bi's in Bi₂Se₃ by over half.", "The remaining notes are on the crystal's structure and ground state.", "The gap of a halide in r²SCAN+rVV10 is typically 25 to 35% too narrow, by our tests."], "caution": "The crystal's structure or ground state is in some doubt; see the notes after the results.", "values": {"sites": {"Y": {"Vzz_1e21_V_per_m2": 3.44, "asymmetry": 0.35}, "In1": {"Vzz_1e21_V_per_m2": 5.73, "asymmetry": 0.74, "isotope": "115In", "quadrupole_coupling_size_MHz": 107, "highest_NQR_line_MHz": 17.0}, "In2": {"Vzz_1e21_V_per_m2": -9.75, "asymmetry": 0.12, "isotope": "115In", "quadrupole_coupling_size_MHz": 182, "highest_NQR_line_MHz": 30.3}, "I1": {"Vzz_1e21_V_per_m2": 15.9, "asymmetry": 0.46, "Vzz_axis": "along b (towards a neighbouring Y)", "isotope": "127I", "quadrupole_coupling_size_MHz": 265, "highest_NQR_line_MHz": 76.5}, "I2": {"Vzz_1e21_V_per_m2": -12.7, "asymmetry": 0.22, "Vzz_axis": "at 84° to its shortest bond (to Y)", "isotope": "127I", "quadrupole_coupling_size_MHz": 211, "highest_NQR_line_MHz": 62.6}, "I3": {"Vzz_1e21_V_per_m2": -11.7, "asymmetry": 0.14, "Vzz_axis": "at 89° to its shortest bond (to Y)", "isotope": "127I", "quadrupole_coupling_size_MHz": 195, "highest_NQR_line_MHz": 58.2}, "I4": {"Vzz_1e21_V_per_m2": 7.25, "asymmetry": 0.13, "Vzz_axis": "towards a neighbouring In", "isotope": "127I", "quadrupole_coupling_size_MHz": 121, "highest_NQR_line_MHz": 36.1}}}, "structure": {"cell": {"a": 21.146, "b": 5.846, "c": 8.12, "beta": 105.59}, "sites": [["Y", "2a", 0, 0, 0], ["In", "4i", 0.3078, 0, 0.7561], ["In", "4i", 0.4246, 0, 0.3603], ["I", "2b", 0, 0.5, 0], ["I", "4i", 0.0799, 0, 0.3666], ["I", "4i", 0.1254, 0, 0.8902], ["I", "4i", 0.2765, 0, 0.3427]], "relaxed_in": "r²SCAN+rVV10", "starting_structure": "a calculated one from the Alexandria database"}, "ground_state": {"method": "r²SCAN+rVV10", "program": "dft", "energy_above_hull_meV_per_atom": 67, "magnetic_order": "none"}, "notes_on_the_results": {"notes": ["By Löwdin's projections, I1's p orbital along the axis of Vzz holds 1.67 electrons, and the two across it 1.78 each on average; I2's p orbital along the axis of Vzz holds 1.84 electrons, and the two across it 1.75 each on average; I3's p orbital along the axis of Vzz holds 1.81 electrons, and the two across it 1.75 each on average. These counts move charge from anions to cations, so they compare only between sites with like neighbours, and to about 0.03 electron. In our tests an imbalance of under 0.2 electron followed the gradient poorly.", "The remaining notes are on the crystal's structure and ground state.", "The crystal's strongest bonds, judged by their lengths, formed layers before its relaxation, and now form a three-dimensional network."]}, "run_times": {"this_property": ["r²SCAN+rVV10 single point with electric field gradients (12 atoms, 100 k-points): 15 s on 16 vCPUs (Intel Xeon).", "r²SCAN+rVV10 single point (12 atoms, 100 k-points): 37 s on 16 vCPUs (Intel Xeon).", "Together these used 14 vCPU-minutes."]}}